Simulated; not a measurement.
{"formula": "SrPb2CrCl8", "space_group": "P2/m", "property": "band gap", "method": {"name": "HSE06, without phonons or spin–orbit coupling, but for the values that name the coupling", "program": "dft", "known_error": "In our tests on 44 magnetic insulators of 3d metals, HSE06 missed the measured gap, mostly an edge of absorption, by 0.7 eV on average, and was usually too wide."}, "notes": ["Whether the gap is direct is judged in the zone of the magnetic cell, which is twice as large as the crystal's primitive cell and folds its bands.", "Excitations within a partly filled d shell can absorb light far below this gap.", "That is with the moments along c, and is only an estimate, since a magnet's band edges may be other states in the two methods.", "The remaining notes are on the crystal's structure and ground state.", "r²SCAN+U+rVV10 can choose the wrong magnetic order, or give one to a crystal that really has none."], "values": {"band_gap_eV": 3.06, "gap_type": "direct", "least_direct_gap_eV": 3.06, "band_gap_with_spin_orbit_eV": 3.03, "sizes_of_the_largest_moments_within_atomic_spheres_μB": {"Cr": 3.49}}, "structure": {"cell": {"a": 6.285, "b": 8.32, "c": 6.689, "beta": 92.19}, "sites": [["Sr", "1a", 0, 0, 0], ["Pb", "2l", 0.5, 0.2657, 0.5], ["Cr", "1b", 0, 0.5, 0], ["Cl", "2m", 0.2534, 0, 0.6558], ["Cl", "2n", 0.2356, 0.5, 0.6637], ["Cl", "4o", 0.2305, 0.2871, 0.1356]], "relaxed_in": "r²SCAN+U+rVV10 (U = 1 eV on Cr)", "starting_structure": "a calculated one from the Alexandria database"}, "ground_state": {"method": "r²SCAN+U+rVV10", "program": "dft", "energy_above_hull_meV_per_atom": 85, "band_gap_eV": 1.49, "band_gap_with_spin_orbit_eV": 1.45, "magnetic_order": "antiferromagnetic"}, "notes_on_the_results": {"notes": ["The gap with spin–orbit coupling is HSE06's, less the 0.03 eV that the coupling takes from the gap in r²SCAN+U+rVV10 on this structure."]}, "run_times": {"this_property": ["HSE06 single point with band energies (24 atoms, 12 k-points, bands at 6 k-points, spin-polarised): 28 s on 32 vCPUs (AMD EPYC)."]}}